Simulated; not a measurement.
{"series": "Ions by the loss of Cl from InCl₃₋ₙ(OH)ₙ, in the gas", "what_changes": "the number of Cl ligands that OH replaces, n", "about": "These values are gathered from the members' own records, and the series may have further members that aren't given here. A pair of members is compared in the methods that have both. The methods disagree on it if two put it in opposite orders, each by more than any stated margin, and it's otherwise too close to tell if one is within that margin. Signs are counted likewise. A percentage is null where the mean size is within the margin. Agreement between methods doesn't show that they're right.", "quantities": [{"quantity": "the threshold at 0 K of dissociative attachment, with the electron on what is lost, in eV", "methods_and_checks": ["A threshold is the least energy that an electron has to bring for the parts at rest, with no barrier or resonance calculated, and a negative one means that the step gives out energy. Single points in PySCF, in a triple-zeta basis with diffuse functions (quadruple zeta for CCSD(T)), on ωB97X-D3(BJ) structures, with a shared spin–orbit shift and, unless the value is vertical, zero-point energy. A member may never have been made. Each ion has the lowest form that any start reached. Other isomers weren't searched for, and may lie lower. Thresholds of attachment aren't checked against measurements."], "members": [{"member": "e⁻ + InCl3 → InCl2 + Cl⁻", "ωB97M-V": 0.1, "PBE0-D3(BJ)": 0.07, "r²SCAN-D4": 0.03, "B2GP-PLYP-D3(BJ)": 0.08, "CCSD(T)": 0.15}, {"member": "e⁻ + InCl2(OH) → InCl(OH) + Cl⁻", "ωB97M-V": 0.15, "PBE0-D3(BJ)": 0.12, "r²SCAN-D4": 0.06, "B2GP-PLYP-D3(BJ)": 0.14, "CCSD(T)": 0.21}, {"member": "e⁻ + InCl(OH)2 → In(OH)2 + Cl⁻", "ωB97M-V": 0.2, "PBE0-D3(BJ)": 0.17, "r²SCAN-D4": 0.1, "B2GP-PLYP-D3(BJ)": 0.2, "CCSD(T)": 0.26}], "agreement": {"margin": 0.05, "all methods": {"on_each_member's_sign": {"agree": 2, "disagree": 0, "too_close_to_tell": 1}, "on_each_pair's_order": {"agree": 1, "disagree": 0, "too_close_to_tell": 2}}, "PBE0-D3(BJ) against ωB97M-V": {"on_each_member's_sign": {"agree": 3, "disagree": 0}, "on_each_pair's_order": {"agree": 1, "disagree": 0, "too_close_to_tell": 2}, "mean_difference": -0.03, "mean_absolute_difference_as_percent_of_the_mean_size": 20.0, "mean_absolute_difference_in_changes_between_members_as_percent_of_their_mean_size": 0.0}, "r²SCAN-D4 against ωB97M-V": {"on_each_member's_sign": {"agree": 2, "disagree": 0, "too_close_to_tell": 1}, "on_each_pair's_order": {"agree": 1, "disagree": 0, "too_close_to_tell": 2}, "mean_difference": -0.0867, "mean_absolute_difference_as_percent_of_the_mean_size": 57.8, "mean_absolute_difference_in_changes_between_members_as_percent_of_their_mean_size": 30.0}, "B2GP-PLYP-D3(BJ) against ωB97M-V": {"on_each_member's_sign": {"agree": 3, "disagree": 0}, "on_each_pair's_order": {"agree": 1, "disagree": 0, "too_close_to_tell": 2}, "mean_difference": -0.01, "mean_absolute_difference_as_percent_of_the_mean_size": 6.7, "mean_absolute_difference_in_changes_between_members_as_percent_of_their_mean_size": 20.0}, "CCSD(T) against ωB97M-V": {"on_each_member's_sign": {"agree": 3, "disagree": 0}, "on_each_pair's_order": {"agree": 1, "disagree": 0, "too_close_to_tell": 2}, "mean_difference": 0.0567, "mean_absolute_difference_as_percent_of_the_mean_size": 37.8, "mean_absolute_difference_in_changes_between_members_as_percent_of_their_mean_size": 10.0}}}, {"quantity": "the threshold at 0 K of dissociative ionisation, in eV", "methods_and_checks": ["A threshold is the least energy that an electron has to bring for the parts at rest, with no barrier or resonance calculated, and a negative one means that the step gives out energy. Single points in PySCF, in a triple-zeta basis with diffuse functions (quadruple zeta for CCSD(T)), on ωB97X-D3(BJ) structures, with a shared spin–orbit shift and, unless the value is vertical, zero-point energy. A member may never have been made. Each ion has the lowest form that any start reached. Other isomers weren't searched for, and may lie lower. The check that follows covers only the members that are marked as within it. On 16 measured thresholds of dissociative ionisation (of halomethanes, three hydrides and three carbonyls), ωB97M-V is off by a mean of 0.25 eV (2.1%), which passes the limit of 3% that was set beforehand, as do its trends."], "members": [{"member": "e⁻ + InCl3 → InCl2⁺ + Cl + 2 e⁻", "ωB97M-V": 11.78, "PBE0-D3(BJ)": 11.73, "r²SCAN-D4": 11.84, "B2GP-PLYP-D3(BJ)": 11.72, "CCSD(T)": 11.8}, {"member": "e⁻ + InCl2(OH) → InCl(OH)⁺ + Cl + 2 e⁻", "ωB97M-V": 11.64, "PBE0-D3(BJ)": 11.58, "r²SCAN-D4": 11.67, "B2GP-PLYP-D3(BJ)": 11.58, "CCSD(T)": 11.65}, {"member": "e⁻ + InCl(OH)2 → In(OH)2⁺ + Cl + 2 e⁻", "ωB97M-V": 11.48, "PBE0-D3(BJ)": 11.41, "r²SCAN-D4": 11.48, "B2GP-PLYP-D3(BJ)": 11.42, "CCSD(T)": 11.49}], "agreement": {"margin": 0.05, "all methods": {"on_each_member's_sign": {"agree": 3, "disagree": 0}, "on_each_pair's_order": {"agree": 3, "disagree": 0}}, "PBE0-D3(BJ) against ωB97M-V": {"on_each_member's_sign": {"agree": 3, "disagree": 0}, "on_each_pair's_order": {"agree": 3, "disagree": 0}, "mean_difference": -0.06, "mean_absolute_difference_as_percent_of_the_mean_size": 0.5, "mean_absolute_difference_in_changes_between_members_as_percent_of_their_mean_size": 6.7}, "r²SCAN-D4 against ωB97M-V": {"on_each_member's_sign": {"agree": 3, "disagree": 0}, "on_each_pair's_order": {"agree": 3, "disagree": 0}, "mean_difference": 0.03, "mean_absolute_difference_as_percent_of_the_mean_size": 0.3, "mean_absolute_difference_in_changes_between_members_as_percent_of_their_mean_size": 20.0}, "B2GP-PLYP-D3(BJ) against ωB97M-V": {"on_each_member's_sign": {"agree": 3, "disagree": 0}, "on_each_pair's_order": {"agree": 3, "disagree": 0}, "mean_difference": -0.06, "mean_absolute_difference_as_percent_of_the_mean_size": 0.5, "mean_absolute_difference_in_changes_between_members_as_percent_of_their_mean_size": 0.0}, "CCSD(T) against ωB97M-V": {"on_each_member's_sign": {"agree": 3, "disagree": 0}, "on_each_pair's_order": {"agree": 3, "disagree": 0}, "mean_difference": 0.0133, "mean_absolute_difference_as_percent_of_the_mean_size": 0.1, "mean_absolute_difference_in_changes_between_members_as_percent_of_their_mean_size": 3.3}}}, {"quantity": "the threshold at 0 K of dissociative attachment, with the electron on what remains, in eV", "methods_and_checks": ["A threshold is the least energy that an electron has to bring for the parts at rest, with no barrier or resonance calculated, and a negative one means that the step gives out energy. Single points in PySCF, in a triple-zeta basis with diffuse functions (quadruple zeta for CCSD(T)), on ωB97X-D3(BJ) structures, with a shared spin–orbit shift and, unless the value is vertical, zero-point energy. A member may never have been made. Each ion has the lowest form that any start reached. Other isomers weren't searched for, and may lie lower. Thresholds of attachment aren't checked against measurements."], "members": [{"member": "e⁻ + InCl3 → InCl2⁻ + Cl", "ωB97M-V": 0.38, "PBE0-D3(BJ)": 0.38, "r²SCAN-D4": 0.4, "B2GP-PLYP-D3(BJ)": 0.25, "CCSD(T)": 0.32}, {"member": "e⁻ + InCl2(OH) → InCl(OH)⁻ + Cl", "ωB97M-V": 0.79, "PBE0-D3(BJ)": 0.81, "r²SCAN-D4": 0.82, "B2GP-PLYP-D3(BJ)": 0.68, "CCSD(T)": 0.73}, {"member": "e⁻ + InCl(OH)2 → In(OH)2⁻ + Cl", "ωB97M-V": 1.39, "PBE0-D3(BJ)": 1.42, "r²SCAN-D4": 1.41, "B2GP-PLYP-D3(BJ)": 1.29, "CCSD(T)": 1.32}], "agreement": {"margin": 0.05, "all methods": {"on_each_member's_sign": {"agree": 3, "disagree": 0}, "on_each_pair's_order": {"agree": 3, "disagree": 0}}, "PBE0-D3(BJ) against ωB97M-V": {"on_each_member's_sign": {"agree": 3, "disagree": 0}, "on_each_pair's_order": {"agree": 3, "disagree": 0}, "mean_difference": 0.0167, "mean_absolute_difference_as_percent_of_the_mean_size": 2.0, "mean_absolute_difference_in_changes_between_members_as_percent_of_their_mean_size": 3.0}, "r²SCAN-D4 against ωB97M-V": {"on_each_member's_sign": {"agree": 3, "disagree": 0}, "on_each_pair's_order": {"agree": 3, "disagree": 0}, "mean_difference": 0.0233, "mean_absolute_difference_as_percent_of_the_mean_size": 2.7, "mean_absolute_difference_in_changes_between_members_as_percent_of_their_mean_size": 1.0}, "B2GP-PLYP-D3(BJ) against ωB97M-V": {"on_each_member's_sign": {"agree": 3, "disagree": 0}, "on_each_pair's_order": {"agree": 3, "disagree": 0}, "mean_difference": -0.113, "mean_absolute_difference_as_percent_of_the_mean_size": 13.3, "mean_absolute_difference_in_changes_between_members_as_percent_of_their_mean_size": 3.0}, "CCSD(T) against ωB97M-V": {"on_each_member's_sign": {"agree": 3, "disagree": 0}, "on_each_pair's_order": {"agree": 3, "disagree": 0}, "mean_difference": -0.0633, "mean_absolute_difference_as_percent_of_the_mean_size": 7.4, "mean_absolute_difference_in_changes_between_members_as_percent_of_their_mean_size": 1.0}}}]}